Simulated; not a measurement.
{"property": "adsorption energy", "adsorbate": "HfBr4", "adsorbate_name": "hafnium tetrabromide", "adsorbate_formula": "Br4Hf", "surface": "Ru(0001), with a full layer of H in fcc hollows", "series": ["Adsorption of compounds of Hf on Ru(0001), with a full layer of H in fcc hollows, changing the ligands", "Adsorption of the compounds MBr4 on Ru(0001), with a full layer of H in fcc hollows, changing the central atom M", "Adsorption of HfBr4 on Ru(0001), changing how the surface is ended"], "definition": "The energy of the slab with one adsorbate, less those of the relaxed clean slab and the free adsorbate, so that a negative one means binding. It has no zero-point, thermal or spin–orbit term.", "method": "Plane-wave PAW DFT, with a dipole correction and Gaussian smearing of 0.2 eV, extrapolated to none. r²SCAN+rVV10 relaxed the slabs at a cutoff of 570 eV with a shifted 2×2 mesh, and their energies are single points with a shifted 3×3 mesh. rev-vdW-DF2 and vdW-DF2 each relaxed the lowest structure and its references again, with no search of its own (so a looser form may be lower in it) and with the slab scaled to its own lattice, at 510 eV (570 for vdW-DF2). The free adsorbate is in a box, at Γ with 0.01 eV of smearing. The DFT code's cutoffs are the middle of a smooth edge, and its single points have its search for lower electronic states. The slab's runs have no spin.", "slab": "The slab was cut from the bulk crystal, with 4 atomic layers. The lowest 2 are held at the bulk's places. Its cell has 64 Ru and 16 H, and one adsorbate on one side, which is 0.99 per nm².", "search": "The learned potential PET-MAD with D3 and another learned potential proposed poses from 208 starts and 48 further moves. DFT took a few steps in 10 trials, and went on to relax 6. The search was for the whole molecule, and didn't look for its reactions, whose products may lie much lower. Starts were put in contact, so a barrier may lie between the gas and a structure here.", "known_errors": "This sort of face wasn't checked against measurements. On others r²SCAN+rVV10 mostly bound small adsorbates too strongly, with mean errors of 23% for atoms, radicals and CO on bare metals, 31% for other molecules there and 41% on bare conducting compounds. Against the RPA on its own structures, on Cu, Ru, Mo and TiN, r²SCAN+rVV10 bound molecules more strongly by 0.42 eV on average (44%, in 38 cases), and atoms and radicals by 0.45 eV (12%, in 17). rev-vdW-DF2 did so by 21% and 13%. In 70 random cases, two searches that were at least as thorough as this one differed by over 0.05 eV in five (by up to 1.2 eV, or about 50%), and in a sixth only one of them found a minimum with the molecule whole. So a lower structure is missed in a few per cent or more. In 25 cases, 1.3 to 2 times the area moved the energy by 0.02 eV on average (1%), and 0.19 at most. On ten metallic faces two more held layers moved CO's and O's energies by 0.06 eV on average (2%), and by 0.13 at most.", "adsorption_energy_eV": {"r²SCAN+rVV10": -0.58, "rev-vdW-DF2": -0.47, "vdW-DF2": -0.47}, "agreement": "The 3 functionals agree on the sign. They span 0.11 eV, or 19% of r²SCAN+rVV10's value.", "log10_of_the_desorption_rate_per_s": {"about": "Only an estimate, which takes the binding energy for the barrier. Its prefactor of 1e16 per second is assumed, and could be off by two or three powers of ten. Each 0.1 eV of error in the energy is about another, and r²SCAN+rVV10 mostly binds too strongly, so the true rate is probably higher, and may lie outside the range. A reaction may come first.", "150 °C": {"r²SCAN+rVV10": 9, "range_over_the_functionals": [9, 10]}, "300 °C": {"r²SCAN+rVV10": 11, "range_over_the_functionals": [11, 12]}}, "in_r²SCAN+rVV10": {"geometry": {"about": "A bond here is a distance within 0.4 Å of the sum of two covalent radii, or 0.3 Å with H.", "binding": "No atom of it is within bonding distance of the surface, and it has no ordinary hydrogen bond.", "pair_that_comes_nearest_to_a_bond_ang": {"adsorbate Br to surface Ru": 4.01}, "height_of_its_lowest_Br_over_the_outermost_Ru_ang": 3.94, "its_most_changed_bonds_free_and_adsorbed_ang": {"Br–Hf": [[2.446, 2.449], [2.446, 2.449], [2.446, 2.449], [2.446, 2.444]]}, "largest_move_in_the_slab_but_for_H_ang": {"Ru": 0.0}, "shortest_distance_to_its_periodic_images_ang": 6.77}, "parts_of_the_energy_eV": {"straining_the_slab": 0.0, "straining_the_adsorbate": 0.0, "joining_the_two_in_those_shapes": -0.58}, "rVV10's_term_within_the_whole_eV": -0.47, "bader_charges_e": {"net_on_the_adsorbate's_atoms": 0.0}, "dipole_of_the_free_adsorbate_debye": 0.0, "work_function_clean_and_covered_eV": [5.08, 5.01], "d_band_centre_of_the_clean_site_from_the_fermi_level_eV": {"Ru": -1.82}, "vibrations": {"about": "Harmonic and unscaled. The slab is fixed. Modes against the surface are rough, and those under 100 cm⁻¹ aren't listed.", "free_per_cm": [277, 275, 275, 234], "adsorbed_per_cm": [277, 271, 271, 233], "change_of_zero_point_energy_on_adsorption_eV": 0.01}, "other_relaxed_structures": [{"binding": "Its Hf is bonded to 1 H and 1 Ru of the surface; 1 of its Br is bonded to 1 Ru of the surface.", "closest_bonds": ["adsorbate Hf (which had bonds to 4 Br) to surface Ru (which had 3 H among its neighbours), 2.82 Å", "adsorbate Br (which had bonds to 1 Hf) to surface Ru (which had 3 H among its neighbours), 2.94 Å"], "energy_from_the_same_zero_eV": -0.16}, {"binding": "It is split into Br3Hf (bonded to the surface's H and Ru) and Br (bonded to the surface's Ru). Within the adsorbate 1 Br–Hf bond opened. Within the slab 3 Ru–H bonds formed.", "energy_from_the_same_zero_eV": -0.24}], "structure": {"about": "In Å, from the slab's nearest atom, with z along the outward normal.", "cell_ang": [[10.788, 0.0, 0.0], [-5.394, 9.343, 0.0], [0.0, 0.0, 28.0]], "adsorbate": ["Hf -2.71 0.00 3.70", "Br -2.71 -2.32 2.92", "Br -0.70 1.15 2.91", "Br -4.71 1.16 2.91", "Br -2.71 0.00 6.15"], "nearest_atoms_of_the_slab": ["H 0.00 0.00 0.00", "H -5.41 0.00 0.00", "H -4.05 2.35 0.00", "H -4.06 -2.33 0.00", "H -1.36 2.35 0.00", "H -1.34 -2.33 0.00", "H -2.70 0.01 0.01", "H -2.70 -4.66 0.01", "H -6.75 2.34 0.01", "H 1.34 2.34 0.01"]}}, "as_the_other_functionals_relaxed_it": {"rev-vdW-DF2": {"lattice_longer_by_percent": 0.5, "distance_from_its_Br_to_Ru_ang": 4.08}, "vdW-DF2": {"lattice_longer_by_percent": 3.6, "distance_from_its_Br_to_Ru_ang": 4.21}}, "orbital_levels_from_the_vacuum_eV": {"about": "An empty level within 1.2 eV of the vacuum is left out.", "r²SCAN+rVV10": {"free_adsorbate": {"highest_filled": -7.93, "lowest_empty": -2.91}}}, "runs_below": "They are those on the slab with its adsorbate, and any that ran out of memory. The references' had like inputs, and are left out with their warnings. The first steps were stopped after six on purpose, which the DFT code can call a failure.", "run_times": ["relaxations with a learned potential, and not DFT (85 atoms): 13 s on one shared H100.", "search for poses with the learned potential PET-MAD-S 1.6.0 and D3 (85 atoms): 598 s on 16 vCPUs (AMD EPYC).", "r²SCAN+rVV10 first steps from several poses in the DFT code, 3 runs (85 atoms): 366 to 793 s each on 8 vCPUs (AMD EPYC).", "r²SCAN+rVV10 relaxation, 2 runs (85 atoms): 154 to 322 s each on 8 vCPUs (Intel Xeon).", "r²SCAN+rVV10 forces at displaced structures, for vibrations, in the DFT code (85 atoms): 1,964 s on 8 vCPUs (AMD EPYC).", "run in the DFT code that needed more memory: 491 s on 8 vCPUs (AMD EPYC).", "r²SCAN+rVV10 single point (85 atoms): 396 s on 16 vCPUs (Intel Xeon).", "r²SCAN+rVV10 single point, 5 runs (85 atoms): 366 to 975 s each on 8 vCPUs (AMD EPYC, Intel Xeon).", "rev-vdW-DF2 relaxation (85 atoms): 146 s on 8 vCPUs (Intel Xeon).", "rev-vdW-DF2 single point (85 atoms): 93 s on 8 vCPUs (AMD EPYC).", "vdW-DF2 relaxation (85 atoms): 596 s on 8 vCPUs (Intel Xeon).", "vdW-DF2 single point (85 atoms): 195 s on 8 vCPUs (Intel Xeon)."]}